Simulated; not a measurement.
{"series": "Wet etching of Si(OH)₃–N(CH₃)SiH₃, with 3 further water molecules", "what_changes": "the etchant", "about": "These values are gathered from the members' own records, and the series may have further members that aren't given here. A pair of members is compared in the methods that have both. The methods disagree on it if two put it in opposite orders, each by more than any stated margin, and it's otherwise too close to tell if one is within that margin. Signs are counted likewise. A percentage is null where the mean size is within the margin. Agreement between methods doesn't show that they're right.", "quantities": [{"quantity": "the free-energy barrier at 25 °C, in kJ/mol, as the largest rise from the separate reactants, their complex or an intermediate", "methods_and_checks": ["Each cluster is a free molecule, whose name gives the bond that breaks after a dash, or as atoms 1 and 2 of its SMILES, and one step's rate isn't a film's etch rate. The functionals' values are def2-TZVPD single points by PySCF 2.15.1, in SMD water unless another continuum is named, on B3LYP-D4's structures, which a learned potential proposed, and with B3LYP-D4's vibrations. Any CCSD(T) is Psi4 1.11's DLPNO, with MP2's correction to the basis limit and ωB97M-V's solvation. The separate reactants are the cluster alone, and the etchant with its waters, each at 1 mol/L but for water, which is pure. Every method's barrier is along the path whose top is the lowest found by ωB97M-V, though it may start from a minimum beside that path, and every method's highest free energy is on that same path, which needn't be the lowest by the other methods. These calculations missed their check against measurements. ωB97M-V's barriers are 13 kJ/mol (17%) off on average for molecules in water, and order 49 of 53 clearly different pairs rightly, but its differences are about as far off as the measured ones are large. Against films' etch rates it's 27 kJ/mol (30%) off for Si, Ge and their compounds, and 44 (54%) too low for metals' oxides. It orders only 24 of 35 clear pairs of films rightly, and wrongly makes nitride faster than silica in dilute HF, and Ge slower than Si in H₂O₂.", {"for": ["OH⁻", "H₃O⁺ (hydrolysis)", "water, helped by H₃PO₄"], "about": "Water's own path also runs in such a bath, so a barrier above water's doesn't mean that this etchant slows the step."}, {"for": ["HF with H₃O⁺"], "about": "The etchant's parts start together, and the cost of bringing them together from a dilute bath is left out."}], "members": [{"member": "water", "note": "Associative.", "ωB97M-V": 80.6, "PBE0-D3(BJ)": 79.4, "r²SCAN-D4": 69.9, "LC-ωPBE-D3(BJ)": 81.3, "ωB97M-V in C-PCM": 90.4}, {"member": "OH⁻", "note": "Associative.", "ωB97M-V": 58.5, "PBE0-D3(BJ)": 68.3, "r²SCAN-D4": 62.6, "LC-ωPBE-D3(BJ)": 62.8, "ωB97M-V in C-PCM": 60.8}, {"member": "H₃O⁺ (hydrolysis)", "note": "Associative.", "ωB97M-V": 32.2, "PBE0-D3(BJ)": 34.7, "r²SCAN-D4": 30.5, "LC-ωPBE-D3(BJ)": 36.2, "ωB97M-V in C-PCM": 30.4}, {"member": "HF", "note": "Associative.", "ωB97M-V": 36.5, "PBE0-D3(BJ)": 42.2, "r²SCAN-D4": 31.3, "LC-ωPBE-D3(BJ)": 40.3, "ωB97M-V in C-PCM": 38.1}, {"member": "F⁻", "note": "Associative.", "ωB97M-V": 61.6, "PBE0-D3(BJ)": 61.7, "r²SCAN-D4": 48.4, "LC-ωPBE-D3(BJ)": 66.4, "ωB97M-V in C-PCM": 56.6}, {"member": "HF₂⁻", "note": "Associative.", "ωB97M-V": 60.7, "PBE0-D3(BJ)": 64.3, "r²SCAN-D4": 49.4, "LC-ωPBE-D3(BJ)": 66.3, "ωB97M-V in C-PCM": 60.8}, {"member": "HF with H₃O⁺", "note": "Associative. Its zero leaves out the coming together of HF and H₃O⁺ from a dilute bath, whose free energy is +21 kJ/mol by ωB97M-V at 1 mol/L, from three waters round each.", "ωB97M-V": 22.6, "PBE0-D3(BJ)": 25.4, "r²SCAN-D4": 21.2, "LC-ωPBE-D3(BJ)": 32.1, "ωB97M-V in C-PCM": 31.9}, {"member": "H₃PO₄", "note": "Associative. Its record lists a doubt.", "ωB97M-V": 31.6, "PBE0-D3(BJ)": 31.3, "r²SCAN-D4": 26.7, "LC-ωPBE-D3(BJ)": 32.9, "ωB97M-V in C-PCM": 28.8}, {"member": "water, helped by H₃PO₄", "note": "Associative. Its record lists a doubt.", "ωB97M-V": 31.6, "PBE0-D3(BJ)": 33.9, "r²SCAN-D4": 27.2, "LC-ωPBE-D3(BJ)": 33.4, "ωB97M-V in C-PCM": 33.2}], "agreement": {"margin": 4.0, "all methods": {"on_each_member's_sign": {"agree": 9, "disagree": 0}, "on_each_pair's_order": {"agree": 26, "disagree": 0, "too_close_to_tell": 10}}, "PBE0-D3(BJ) against ωB97M-V": {"on_each_member's_sign": {"agree": 9, "disagree": 0}, "on_each_pair's_order": {"agree": 30, "disagree": 0, "too_close_to_tell": 6}, "mean_difference": 2.81, "mean_absolute_difference_as_percent_of_the_mean_size": 6.8, "mean_absolute_difference_in_changes_between_members_as_percent_of_their_mean_size": 17.1}, "r²SCAN-D4 against ωB97M-V": {"on_each_member's_sign": {"agree": 9, "disagree": 0}, "on_each_pair's_order": {"agree": 29, "disagree": 0, "too_close_to_tell": 7}, "mean_difference": -5.41, "mean_absolute_difference_as_percent_of_the_mean_size": 13.7, "mean_absolute_difference_in_changes_between_members_as_percent_of_their_mean_size": 29.0}, "LC-ωPBE-D3(BJ) against ωB97M-V": {"on_each_member's_sign": {"agree": 9, "disagree": 0}, "on_each_pair's_order": {"agree": 28, "disagree": 0, "too_close_to_tell": 8}, "mean_difference": 3.98, "mean_absolute_difference_as_percent_of_the_mean_size": 8.6, "mean_absolute_difference_in_changes_between_members_as_percent_of_their_mean_size": 13.4}, "ωB97M-V in C-PCM against ωB97M-V": {"on_each_member's_sign": {"agree": 9, "disagree": 0}, "on_each_pair's_order": {"agree": 27, "disagree": 0, "too_close_to_tell": 9}, "mean_difference": 1.68, "mean_absolute_difference_as_percent_of_the_mean_size": 8.2, "mean_absolute_difference_in_changes_between_members_as_percent_of_their_mean_size": 25.9}}}, {"quantity": "the path's highest free energy above the separate reactants at 25 °C, in kJ/mol", "methods_and_checks": ["Each cluster is a free molecule, whose name gives the bond that breaks after a dash, or as atoms 1 and 2 of its SMILES, and one step's rate isn't a film's etch rate. The functionals' values are def2-TZVPD single points by PySCF 2.15.1, in SMD water unless another continuum is named, on B3LYP-D4's structures, which a learned potential proposed, and with B3LYP-D4's vibrations. Any CCSD(T) is Psi4 1.11's DLPNO, with MP2's correction to the basis limit and ωB97M-V's solvation. The separate reactants are the cluster alone, and the etchant with its waters, each at 1 mol/L but for water, which is pure. Every method's barrier is along the path whose top is the lowest found by ωB97M-V, though it may start from a minimum beside that path, and every method's highest free energy is on that same path, which needn't be the lowest by the other methods. These calculations missed their check against measurements. ωB97M-V's barriers are 13 kJ/mol (17%) off on average for molecules in water, and order 49 of 53 clearly different pairs rightly, but its differences are about as far off as the measured ones are large. Against films' etch rates it's 27 kJ/mol (30%) off for Si, Ge and their compounds, and 44 (54%) too low for metals' oxides. It orders only 24 of 35 clear pairs of films rightly, and wrongly makes nitride faster than silica in dilute HF, and Ge slower than Si in H₂O₂.", {"for": ["OH⁻", "H₃O⁺ (hydrolysis)", "water, helped by H₃PO₄"], "about": "Water's own path also runs in such a bath, so a barrier above water's doesn't mean that this etchant slows the step."}, {"for": ["HF with H₃O⁺"], "about": "The etchant's parts start together, and the cost of bringing them together from a dilute bath is left out."}], "members": [{"member": "water", "ωB97M-V": 80.6, "PBE0-D3(BJ)": 79.4, "r²SCAN-D4": 69.9, "LC-ωPBE-D3(BJ)": 81.3, "ωB97M-V in C-PCM": 90.4}, {"member": "OH⁻", "ωB97M-V": 44.9, "PBE0-D3(BJ)": 52.1, "r²SCAN-D4": 43.1, "LC-ωPBE-D3(BJ)": 53.8, "ωB97M-V in C-PCM": 41.8}, {"member": "H₃O⁺ (hydrolysis)", "ωB97M-V": 32.2, "PBE0-D3(BJ)": 34.7, "r²SCAN-D4": 30.5, "LC-ωPBE-D3(BJ)": 36.2, "ωB97M-V in C-PCM": 30.4}, {"member": "HF", "ωB97M-V": 36.5, "PBE0-D3(BJ)": 42.2, "r²SCAN-D4": 31.3, "LC-ωPBE-D3(BJ)": 40.3, "ωB97M-V in C-PCM": 38.1}, {"member": "F⁻", "ωB97M-V": 61.6, "PBE0-D3(BJ)": 61.7, "r²SCAN-D4": 48.4, "LC-ωPBE-D3(BJ)": 66.4, "ωB97M-V in C-PCM": 56.6}, {"member": "HF₂⁻", "ωB97M-V": 60.7, "PBE0-D3(BJ)": 64.3, "r²SCAN-D4": 49.4, "LC-ωPBE-D3(BJ)": 66.3, "ωB97M-V in C-PCM": 60.8}, {"member": "HF with H₃O⁺", "ωB97M-V": 11.0, "PBE0-D3(BJ)": 20.0, "r²SCAN-D4": 14.3, "LC-ωPBE-D3(BJ)": 16.7, "ωB97M-V in C-PCM": 4.8}, {"member": "H₃PO₄", "ωB97M-V": 31.6, "PBE0-D3(BJ)": 31.3, "r²SCAN-D4": 26.7, "LC-ωPBE-D3(BJ)": 32.9, "ωB97M-V in C-PCM": 28.8}, {"member": "water, helped by H₃PO₄", "ωB97M-V": 31.6, "PBE0-D3(BJ)": 33.9, "r²SCAN-D4": 27.2, "LC-ωPBE-D3(BJ)": 33.4, "ωB97M-V in C-PCM": 33.2}], "agreement": {"margin": 4.0, "all methods": {"on_each_member's_sign": {"agree": 9, "disagree": 0}, "on_each_pair's_order": {"agree": 30, "disagree": 0, "too_close_to_tell": 6}}, "PBE0-D3(BJ) against ωB97M-V": {"on_each_member's_sign": {"agree": 9, "disagree": 0}, "on_each_pair's_order": {"agree": 32, "disagree": 0, "too_close_to_tell": 4}, "mean_difference": 3.21, "mean_absolute_difference_as_percent_of_the_mean_size": 8.2, "mean_absolute_difference_in_changes_between_members_as_percent_of_their_mean_size": 17.3}, "r²SCAN-D4 against ωB97M-V": {"on_each_member's_sign": {"agree": 9, "disagree": 0}, "on_each_pair's_order": {"agree": 31, "disagree": 0, "too_close_to_tell": 5}, "mean_difference": -5.54, "mean_absolute_difference_as_percent_of_the_mean_size": 14.5, "mean_absolute_difference_in_changes_between_members_as_percent_of_their_mean_size": 25.8}, "LC-ωPBE-D3(BJ) against ωB97M-V": {"on_each_member's_sign": {"agree": 9, "disagree": 0}, "on_each_pair's_order": {"agree": 32, "disagree": 0, "too_close_to_tell": 4}, "mean_difference": 4.07, "mean_absolute_difference_as_percent_of_the_mean_size": 9.4, "mean_absolute_difference_in_changes_between_members_as_percent_of_their_mean_size": 12.4}, "ωB97M-V in C-PCM against ωB97M-V": {"on_each_member's_sign": {"agree": 9, "disagree": 0}, "on_each_pair's_order": {"agree": 31, "disagree": 0, "too_close_to_tell": 5}, "mean_difference": -0.644, "mean_absolute_difference_as_percent_of_the_mean_size": 8.2, "mean_absolute_difference_in_changes_between_members_as_percent_of_their_mean_size": 21.9}}}, {"quantity": "the free energy of the whole reaction with the neutral reagent, between separate molecules with no explicit water at 25 °C, in kJ/mol", "methods_and_checks": ["Each cluster is a free molecule, whose name gives the bond that breaks after a dash, or as atoms 1 and 2 of its SMILES, and one step's rate isn't a film's etch rate. The functionals' values are def2-TZVPD single points by PySCF 2.15.1, in SMD water unless another continuum is named, on B3LYP-D4's structures, which a learned potential proposed, and with B3LYP-D4's vibrations. Any CCSD(T) is Psi4 1.11's DLPNO, with MP2's correction to the basis limit and ωB97M-V's solvation. The separate reactants are the cluster alone, and the etchant with its waters, each at 1 mol/L but for water, which is pure.", "Against eight measured equilibria, ωB97M-V's net reactions are 28 kJ/mol (109%) too favourable for the four in which HF replaces a borate's OH, and 6 (47%) off on average for the rest.", {"for": ["HF"], "about": "Against the NBS tables (Wagman et al., J. Phys. Chem. Ref. Data 11, Suppl. 2, 1982), ωB97M-V in SMD hydrates a lone HF 14 kJ/mol (43%) too weakly, and a water 4 kJ/mol (16%) too strongly, which by itself makes the side with HF too high."}], "members": [{"member": "water", "ωB97M-V": -44.4, "PBE0-D3(BJ)": -43.2, "r²SCAN-D4": -48.2, "LC-ωPBE-D3(BJ)": -40.9, "CCSD(T)": -43.3, "ωB97M-V in C-PCM": -47.3}, {"member": "HF", "ωB97M-V": -78.5, "PBE0-D3(BJ)": -76.1, "r²SCAN-D4": -84.4, "LC-ωPBE-D3(BJ)": -74.0, "CCSD(T)": -78.4, "ωB97M-V in C-PCM": -79.1}, {"member": "H₃PO₄", "ωB97M-V": -36.9, "PBE0-D3(BJ)": -36.3, "r²SCAN-D4": -39.8, "LC-ωPBE-D3(BJ)": -35.3, "CCSD(T)": -37.5, "ωB97M-V in C-PCM": -41.7}], "agreement": {"margin": 4.0, "all methods": {"on_each_member's_sign": {"agree": 3, "disagree": 0}, "on_each_pair's_order": {"agree": 3, "disagree": 0}}, "PBE0-D3(BJ) against ωB97M-V": {"on_each_member's_sign": {"agree": 3, "disagree": 0}, "on_each_pair's_order": {"agree": 3, "disagree": 0}, "mean_difference": 1.4, "mean_absolute_difference_as_percent_of_the_mean_size": 2.6, "mean_absolute_difference_in_changes_between_members_as_percent_of_their_mean_size": 4.3}, "r²SCAN-D4 against ωB97M-V": {"on_each_member's_sign": {"agree": 3, "disagree": 0}, "on_each_pair's_order": {"agree": 3, "disagree": 0}, "mean_difference": -4.2, "mean_absolute_difference_as_percent_of_the_mean_size": 7.9, "mean_absolute_difference_in_changes_between_members_as_percent_of_their_mean_size": 7.2}, "LC-ωPBE-D3(BJ) against ωB97M-V": {"on_each_member's_sign": {"agree": 3, "disagree": 0}, "on_each_pair's_order": {"agree": 3, "disagree": 0}, "mean_difference": 3.2, "mean_absolute_difference_as_percent_of_the_mean_size": 6.0, "mean_absolute_difference_in_changes_between_members_as_percent_of_their_mean_size": 7.0}, "CCSD(T) against ωB97M-V": {"on_each_member's_sign": {"agree": 3, "disagree": 0}, "on_each_pair's_order": {"agree": 3, "disagree": 0}, "mean_difference": 0.2, "mean_absolute_difference_as_percent_of_the_mean_size": 1.1, "mean_absolute_difference_in_changes_between_members_as_percent_of_their_mean_size": 4.1}, "ωB97M-V in C-PCM against ωB97M-V": {"on_each_member's_sign": {"agree": 3, "disagree": 0}, "on_each_pair's_order": {"agree": 3, "disagree": 0}, "mean_difference": -2.77, "mean_absolute_difference_as_percent_of_the_mean_size": 5.2, "mean_absolute_difference_in_changes_between_members_as_percent_of_their_mean_size": 10.1}}}]}